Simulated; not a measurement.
{"formula": "Y2CuO4", "space_group": "I4/mmm", "property": "lattice thermal conductivity", "of": {"temperature_K": 300}, "method": {"name": "harmonic phonons by finite displacements in r²SCAN", "program": "Our DFT code for the forces and phonopy 4.13 for the interpolation, with our own scripts for the force constants and sums", "known_error": "In our tests of r²SCAN, 11 of 136 crystals with a measured structure had an imaginary mode, and in 7 crystals whose lowest mode was at 20i to 73i cm⁻¹, VASP's lay within 9 cm⁻¹ of it."}, "notes": ["Its magnetic state has less symmetry than its space group, as has any distortion that comes with it, which can split modes, and where it makes two kinds of one named point, the softer is listed.", "Wavevectors q are in the reciprocal axes of the conventional cell.", "The remaining notes are on the crystal's structure and ground state.", "r²SCAN can choose the wrong magnetic order, or give one to a crystal that really has none."], "caution": "The crystal's structure or ground state is in some doubt; see the notes after the results.", "structure": {"cell": {"a": 3.845, "c": 11.627}, "sites": [["Y", "4e", 0, 0, 0.3488], ["Cu", "2a", 0, 0, 0], ["O", "4c", 0, 0.5, 0], ["O", "4d", 0, 0.5, 0.25]], "relaxed_in": "r²SCAN", "starting_structure": "a calculated one from the Open Quantum Materials Database"}, "values": {"conductivity_W_per_m_K": null}, "ground_state": {"method": "r²SCAN", "program": "our DFT code", "energy_above_hull_meV_per_atom": 31, "magnetic_order": "antiferromagnetic"}, "notes_on_the_results": {"notes": ["No conductivity was calculated, since the Boltzmann equation needs every phonon to be real.", "There are imaginary modes at 2 of the 5 wavevectors that were calculated. The lowest calculated mode is 161i cm⁻¹ at q = (1/2, 1/2, 0). It has 100% of its kinetic energy on O, and moves the atoms mostly perpendicular to c. O moves furthest. So the crystal would distort at 0 K, unless zero-point motion prevents it. Heat can make such a structure stable, which harmonic phonons can't show.", "The remaining notes are on the crystal's structure and ground state.", "Another structure of this formula, one from the Materials Project in space group Cmce, lies 11 meV per atom below the crystal.", "Without a U, the gap in r²SCAN of a compound with moments on an open d shell can be several times too narrow."]}, "run_times": {"this_property": ["Our DFT code, r²SCAN single point, 36 runs (spin-polarised): from 19 s (14 atoms, 288 k-points) to 2.6 min (28 atoms, 144 k-points) on 16 vCPUs, summing to 38 min.", "Our DFT code, PBEsol+U single point, 5 runs (14 atoms, spin-polarised): from 8 s (36 k-points, light settings) to 26 s (256 k-points) on 4 vCPUs (AMD EPYC), summing to 67 s.", "Our DFT code, PBEsol+U search for the lowest filling of the orbitals, 2 runs (14 atoms, 3×3×3 k-mesh, spin-polarised, light settings): 4 to 7 s each on 4 vCPUs (AMD EPYC).", "Our DFT code, PBEsol+U relaxation (14 atoms, 120 k-points, spin-polarised, 5 steps): 11 s on 16 vCPUs (AMD EPYC).", "Our DFT code, PBEsol+U single point with band energies, 3 runs (14 atoms, 256 k-points, spin-polarised): from 11 s (bands at 149 k-points) to 20 s (bands at 51 k-points) on 16 vCPUs (AMD EPYC), summing to 42 s.", "Our DFT code, PBEsol+U DFPT permittivity and Born charges with their ground state (14 atoms, 128 k-points, 512-point k-mesh for the field's response in a reduced basis, spin-polarised): 2.6 min on 16 vCPUs (AMD EPYC).", "phonopy, phonon spectrum and thermal properties from given force constants (7 atoms): 2 s on 4 vCPUs (Intel Xeon).", "phonopy, phonon density of states from given force constants (7 atoms): 2 s on 4 vCPUs (Intel Xeon).", "Together these used 11 vCPU-hours."]}}